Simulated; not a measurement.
{"formula": "K2BaNpTe4", "space_group": "P2/m", "property": "Mössbauer parameters", "of": {"nucleus": "237Np"}, "method": {"name": "r²SCAN+rVV10", "program": "dft", "known_error": "In our tests its isomer shifts missed 6 measured ones by 6 mm/s on average, of a range of 92."}, "notes": ["The parameters are for atoms at rest. They are calculated with harder PAW data than usual. Velocities are for the γ ray of 59.54 keV. The coupling is eQVzz, for the ground level's tabulated quadrupole moment Q of +3886 mb (Stone, IAEA, INDC(NDS)-0833, 2021).", "The isomer shift is against NpAl₂, from the density at the nucleus by a straight line that is fitted to the measured shifts of 6 sites. So few sites, of which only one is in a metal, make the known error itself unsure. The one of Np(VI) was missed by 16 mm/s when it was left out of the fit. We haven't compared this nucleus's calculated couplings with measured ones.", "Spin–orbit coupling is left out, which can move the gradients at and beside Np and Te. In our tests it moved some heavy elements' by next to nothing, and Bi's in Bi₂Se₃ by over half.", "The gradients are those of the magnetic state, whose order, uneven filling of the orbitals or slight distortion can give a site a gradient or an asymmetry that the structure's symmetry forbids.", "The remaining notes are on the crystal's structure and ground state.", "A partly filled 5f shell has several states in r²SCAN, and a calculation can end in one that is up to 0.1 eV per atom above the lowest, with another gap and another ranking of the magnetic orders.", "The ground state's moments on neptunium are the spins alone, without the orbital moments that spin–orbit coupling brings. The real moments on neptunium, and their order, may be quite different, or they may vanish.", "r²SCAN+rVV10 can choose the wrong magnetic order, or give one to a crystal that really has none."], "caution": "The crystal's structure or ground state is in some doubt; see the notes after the results.", "values": {"sites": {"Np": {"isomer_shift_mm_per_s": 6, "quadrupole_coupling_mm_per_s": null}}}, "structure": {"cell": {"a": 8.407, "b": 4.682, "c": 8.406, "beta": 108.12}, "sites": [["K", "1a", 0, 0, 0], ["K", "1e", 0.5, 0.5, 0], ["Ba", "1f", 0, 0.5, 0.5], ["Np", "1g", 0.5, 0, 0.5], ["Te", "2m", 0.2749, 0, 0.722], ["Te", "2n", 0.2866, 0.5, 0.2876]], "relaxed_in": "r²SCAN+rVV10", "starting_structure": "a calculated one from the Alexandria database"}, "ground_state": {"method": "r²SCAN+rVV10", "program": "dft", "energy_above_hull_meV_per_atom": 65, "magnetic_order": "antiferromagnetic"}, "notes_on_the_results": {"notes": ["At Np the calculation gives a quadrupole coupling eQVzz of −26.62 mm/s, from Vzz = −13.6 at 24° to its shortest bond (to Te) and η = 0.08, with Vzz in 10²¹ V/m².", "No quadrupole coupling is given as a value, since the f shell may be partly filled, and this calculation can't be relied on for which of its orbitals are filled.", "No hyperfine field is given, since at Np it usually comes mostly from the 5f electrons' orbital moment, which needs spin–orbit coupling.", "The remaining notes are on the crystal's structure and ground state.", "In r²SCAN+rVV10, a gap as narrow as this crystal's is often half the real one, or less."]}, "run_times": {"this_property": ["r²SCAN+rVV10 single point with electric field gradients (16 atoms, 70 k-points, spin-polarised, 800 eV cutoff): 7.6 min on 16 vCPUs (Intel Xeon)."]}}